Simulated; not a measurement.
{"formula": "CdAu2F8", "space_group": "P4/mcc", "property": "electric field gradients and quadrupole couplings", "method": {"name": "r²SCAN", "program": "dft", "known_error": "These runs use's own PAW data, which differ from the ground state's."}, "notes": ["The gradients are for atoms at rest. Vzz is the tensor's principal value of largest size. A coupling is the size of eQVzz/h, for the isotope's tabulated quadrupole moment Q (Stone, IAEA, INDC(NDS)-0833, 2021).", "Spin–orbit coupling is left out, which can move the gradients at and beside Au. In our tests it moved some heavy elements' by next to nothing, and Bi's in Bi₂Se₃ by over half.", "The remaining notes are on the crystal's structure and ground state.", "In our tests on compounds of Rh, Ir, Pd, Pt or Au with oxygen or a halogen, the gap in r²SCAN was typically 30 to 50% narrower than HSE06's, which may itself be too wide.", "With spin–orbit coupling a gap in r²SCAN is usually too narrow, so it needn't be nearer the real one than the gap without."], "caution": "The crystal's structure or ground state is in some doubt; see the notes after the results.", "values": {"sites": {"Cd": {"Vzz_1e21_V_per_m2": 2.12, "asymmetry": 0.0}, "Au": {"Vzz_1e21_V_per_m2": -22.9, "asymmetry": 0.14, "Vzz_axis": "at right angles to c", "isotope": "197Au", "quadrupole_coupling_size_MHz": 303, "highest_NQR_line_MHz": 152}, "F": {"Vzz_1e21_V_per_m2": 22.2, "asymmetry": 0.17}}}, "structure": {"cell": {"a": 5.755, "c": 10.317}, "sites": [["Cd", "2a", 0, 0, 0.25], ["Au", "4e", 0, 0.5, 0], ["F", "16n", 0.1468, 0.3073, 0.1302]], "relaxed_in": "r²SCAN", "starting_structure": "a measured one from the Crystallography Open Database"}, "ground_state": {"method": "r²SCAN", "program": "dft", "energy_above_hull_meV_per_atom": 0, "magnetic_order": "none"}, "notes_on_the_results": {"notes": ["Among the atoms of Au, Vzz lies along 4 different directions.", "By Löwdin's projections in the DFT code, Au's d orbitals hold 8.81 electrons, and dxy + dx²−y² − (dxz + dyz)/2 − dz² is −0.92, with z along the axis of Vzz. These counts move charge from anions to cations, so they compare only between sites with like neighbours, and to about 0.03 electron. A positive imbalance makes Vzz more positive, but uneven p orbitals, which aren't counted, often outweigh it.", "The gradient at Au is less sure than the known error says. Those of linear gold(I) were 11 to 38% too small, and those of square-planar gold(III) up to 1.9 mm/s off, most of all where the measured one is near zero.", "The remaining notes are on the crystal's structure and ground state.", "Learned potentials relaxed some other structures of this formula and put them higher, and DFT didn't calculate them, so one may still be lower."]}, "run_times": {"this_property": ["r²SCAN single point with electric field gradients (22 atoms, 128 k-points): 42 s on 4 vCPUs (Intel Xeon).", "r²SCAN single point (22 atoms, 128 k-points): 25 s on 4 vCPUs (AMD EPYC).", "Together these used 4.5 vCPU-minutes."]}}